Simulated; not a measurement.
{"formula": "Ca2LaNbO6", "space_group": "Pc", "property": "point defect", "of": {"defect": "Li on Ca's site", "site": ["Ca", "2a", 0.2284, 0.2478, 0.7461]}, "method": {"name": "r²SCAN supercell at one k-point, searched from several starting structures in PBEsol, relaxed in VASP, given its energies by single points in our DFT code, corrected for its size, and set against HSE06's band edges", "program": "VASP 6.6.1 for the supercells' structures, with our DFT code for their energies, our DFT code for the band edges and the permittivity, and pydefect 0.10.1 for the correction", "known_error": "Twenty-four acceptors' levels were 0.26 eV from measured ones on average, and mostly too deep; formation energies were 0.5 eV off for Schottky and Frenkel pairs, nearly all in halides, and a like calculation of neutral oxygen vacancies was 0.8 eV off. All those tests but the oxygen vacancies' had VASP's energies for the supercells, and not our DFT code's. The cells weren't relaxed again in our DFT code, which would usually change the energies only slightly."}, "notes": ["The remaining notes are on the crystal's structure and ground state.", "In a wide-gap oxide of Ti, V, Nb, Ta, Mo or W, the gap in r²SCAN is typically 0 to 15% below the measured edge of absorption, by our tests."], "caution": "Some of these results are doubtful; see the notes after them.", "values": {"host_band_gap_eV": 5.1, "stable_charges": null, "transition_levels": [{"charges": "+2/+1", "above_valence_band_eV": 0.92, "below_conduction_band_eV": 4.18}, {"charges": "+1/-1", "above_valence_band_eV": 1.03, "below_conduction_band_eV": 4.07}], "formation_energy_with_fermi_level_at_valence_band_top_eV": {"+2": null, "+1": 0.64, "-1": 2.7}, "formation_energy_with_fermi_level_in_mid_gap_eV": 0.15, "growth_for_these_energies": {"favours_the_defect": "most", "chemical_potentials_from_elements_at_0_K_eV": {"Li": -2.62, "Ca": -5.34}, "in_equilibrium_with": ["O₂ gas at 1000 K and 1 bar", "solid La₃NbO₇ from the Materials Project", "solid Li₃NbO₄ from the Materials Project"]}, "unpaired_electrons": {"+2": null, "+1": 0, "-1": 0}}, "structure": {"cell": {"a": 5.658, "b": 5.903, "c": 9.924, "beta": 124.66}, "sites": [["Ca", "2a", 0, 0.1942, 0], ["Ca", "2a", 0.2284, 0.2478, 0.7461], ["La", "2a", 0.461, 0.3036, 0.4913], ["Nb", "2a", 0.7265, 0.2474, 0.2437], ["O", "2a", 0.0674, 0.0676, 0.2998], ["O", "2a", 0.3893, 0.4273, 0.1934], ["O", "2a", 0.4823, 0.0314, 0.6762], ["O", "2a", 0.617, 0.2978, 0.0165], ["O", "2a", 0.8454, 0.1949, 0.4751], ["O", "2a", 0.9694, 0.4706, 0.8139]], "relaxed_in": "r²SCAN", "starting_structure": "a guess, made by putting other elements into another crystal's structure, and relaxing or resizing it with learned potentials"}, "ground_state": {"method": "r²SCAN", "program": "our DFT code", "energy_above_hull_meV_per_atom": 0, "magnetic_order": "none"}, "notes_on_the_results": {"notes": ["Charges from +3 to −1 were calculated, in a supercell of 80 atoms whose images lie 11.3 Å apart. There, at one mean-value k-point, away from Γ, VASP relaxed 18 defect structures with PBEsol, and then, with r²SCAN, the best at each charge that the defect held. A relaxation stops, often at its first step in the second functional, once it is predicted to gain under 4 meV more in the first or 8 meV in the second, and that gain is counted. One that runs out of steps may have up to 50 meV left. The size correction (after Kumagai and Oba) uses a static permittivity of 25 to 46 by axis. Of two sites it is on the one that is lowest at a charge of −1, by 0.21 eV in PBEsol. Its other charges were started only there, and on another site its levels may differ.", "Aligned by the mean electrostatic potential, HSE06's valence-band top lies 0.72 eV below r²SCAN's, and its conduction-band bottom 0.42 eV above r²SCAN's, whose gap is 3.96 eV with the supercell's settings. Unless it is said below, a deep level stays put while those edges move, so its depth changes by that edge's shift.", "The formation energies and levels are from single points in our DFT code with r²SCAN, at the same k-point, on the structures that VASP relaxed: the perfect cell's and the defect's at charges of +3, +2, +1 and −1, and also as the trapped hole distorts it. The elements' energies are our DFT code's too, as the chemical potentials are. The structures, the spins, the orbitals that decide which states count and the relaxation that follows a capture are VASP's. So are r²SCAN's own gap and band edges above, and the energy by which the perfect crystal traps a carrier, which therefore compares only roughly with the energies here.", "The level (+1/−1) takes more than one electron at once, but there the charge 0 lies 0.04 eV higher with its hole self-trapped (and its self-interaction taken out), so near that a negative U isn't shown.", "At a charge of −1, it has 6 O at 2.09 to 2.38 Å, where Ca had 6 O at 2.27 to 2.33 Å. At a charge of +1, it has 5 O at 1.95 to 2.20 Å, where Ca had 6 O at 2.27 to 2.33 Å (of which 1 O is now 2.65 Å away), and lies 0.4 Å off the site, and one O atom has moved 1.2 Å off its site, and two O have formed a bond of 1.51 Å. At a charge of +2, with one unpaired electron and 82% of the atoms' spin on two O, it has 5 O at 1.92 to 2.22 Å, where Ca had 6 O at 2.27 to 2.33 Å (of which 1 O is now 2.67 Å away), and lies 0.5 Å off the site, and one O atom has moved 1.3 Å towards the defect's site, and two O have formed a bond of 1.35 Å. At a charge of +3, with two unpaired electrons and 84% of the atoms' spin on four O, it has 5 O at 1.92 to 2.22 Å, where Ca had 6 O at 2.27 to 2.33 Å (of which 1 O is now 2.59 Å away), and lies 0.5 Å off the site, and one O atom has moved 1.3 Å towards the defect's site, and two O have formed a bond of 1.36 Å.", "The following capture's numbers are only for information, and aren't settled, since one of its two states is never stable. At a charge of 0 the defect can capture an electron from the conduction-band bottom, which frees 4.11 eV. The atoms then move, by 3.2 amu^½ Å in mass-weighted distance, and give 1.22 eV to phonons, so the emission peaks at 2.89 eV. Of that relaxation, 0.37 eV is the correction for the cell's size, mostly for the ions' polarisation beyond it. The motion and its forces are only those within the cell. By the forces that set off that motion, the phonons' mean energy is 49 meV, and so the Huang–Rhys factor is 25. That makes the band 0.58 eV wide at half its height in the cold, and 0.67 eV at 300 K. The two states' parabolas cross 1.7 eV up, which is the classical barrier to capture without light. Any error in HSE06's gap passes into these energies. This capture is at the level (0/−1), 0.99 eV above the valence-band top and 4.11 eV below the conduction-band bottom. That isn't among the levels above, since the state at a charge of 0 misses being stable by 0.04 eV where it comes nearest. In that state the hole traps itself. 79% of its orbital is on one O. The O's bond to Nb, of 2.02 Å, lengthens by 0.23 Å, its bond to Ca, of 2.35 Å, lengthens by 0.08 Å, its bond to Li, of 2.37 Å, lengthens by 0.14 Å, and its 2 bonds to La, of 2.58 to 2.84 Å, lengthen by between 0.02 and 0.06 Å.", "Where this defect's charge is +3, +2 or +1, an atom has left its site, or a carrier lies some way off, so the defect has no clear centre. The size correction's point charge is then put at whichever of several places, among the defect's parts, makes the correction largest. One point charge describes so extended a defect only roughly, so those energies and their levels are less sure.", "At a charge of +3 the last hole lies on the host, is repelled by the defect, and is bound by less than the valence-band top moves from r²SCAN to HSE06, so that charge isn't counted. Whether a charge more positive than +2 is stable isn't known, since that turns on an energy that this method can't give.", "These numbers aren't settled, and are only for information. Counted from the valence-band top, the runs put the level (+3/+2) at 0.54 eV.", "With the Fermi level at the valence-band top, the formation energy is 1.71 eV at a charge of 0. By these runs that charge is never stable.", "O₂ is taken as no richer than at 1000 K and 1 bar, and all else is at 0 K. With the Fermi level near enough to the valence-band top, or less than 2.40 eV below the conduction-band bottom, its energy is below zero, so it would form until it had pushed the Fermi level back.", "By this method, the last hole at a charge of +2 is bound hardly more deeply, if at all, than one that traps itself in the perfect crystal, which gains 0.72 eV with its self-interaction avoided. So it may belong or pass to the host, and that charge may not be stable. Each charge's spin was chosen at a k-point that splits degenerate levels, and in PBEsol unless another came close there, so a higher one may be the true one. This Li has no valence electron left to give once the defect's charge is −1, so at +1 the further holes are on the host's atoms. Only the nearest neighbours are listed, so longer bonds may be left out. In such a compound of Nb, HSE06's gap may be too wide as well as too narrow, and the levels' depths err with it. The edges' error also passes into the formation energies of charged states, and of those with a shallow or localised carrier.", "With two or more holes, this defect may have a lower structure than the search found, since two O atoms can then bond, and not every pair was tried. So the values that this is likeliest to change aren't given, and the others are for the structures that were found.", "At one or more charges, the potentials at the distant atoms, on which the correction for the supercell's size is aligned, disagree among themselves. So that correction is unusually uncertain there, and the values that it's likeliest to spoil aren't given."]}, "run_times": {"this_property": ["Our DFT code, r²SCAN single point (20 atoms, 36 k-points): 14 s on 4 vCPUs (AMD EPYC).", "Our DFT code, HSE06 single point with band energies (20 atoms, 24 k-points, bands at 3 k-points): 99 s on 16 vCPUs (AMD EPYC).", "Our DFT code, r²SCAN single point with band energies (20 atoms, 80 k-points, bands at 4 k-points): 27 s on 4 vCPUs (AMD EPYC).", "Our DFT code, r²SCAN DFPT Γ-point phonons, permittivity and Born charges with their ground state (20 atoms, 36 k-points, further k-points of its own for the field's response): 48 s on 16 vCPUs (AMD EPYC).", "pydefect, finite-size charge corrections, 29 runs: 2 to 5 s each on 4 vCPUs, summing to 95 s.", "Our DFT code, r²SCAN single point, 6 runs (80 atoms, 1 k-point): from 24 s to 80 s (charged cell) on 4 vCPUs (Intel Xeon), summing to 4.5 min.", "Our DFT code, r²SCAN single point with band energies (20 atoms, 80 k-points, bands at 14 k-points): 92 s on 4 vCPUs (Intel Xeon).", "Its runs, timed or not, include those on the perfect crystal, and any on an element, but not those behind its hull of competing phases."]}}